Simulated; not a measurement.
{"material": "amorphous B₅₂C₄₈ at 2.981 g/cm³", "nominal_atomic_percent": {"B": 52.0, "C": 48.0}, "how_its_cells_were_made": "Learned potentials (NEPs) cooled 6 melts of about 100 atoms (starting temperature 3700 to 4400 K) at 8.1 to 150 K/ps, at the stated density. Of several coolings of each, the amorphous one of lowest energy was annealed by the learned potential PET-MAD. The amorphous ones were 6 from NEP89. VASP, in r²SCAN+rVV10 without spin, then relaxed each glass's atoms at 0 K. Springs hindered gas molecules from forming while it was hot. The density is an input. So fast a quench leaves far more dangling bonds than a real film has, and the composition may really crystallise or unmix.", "cell": "Number 5 of 6. One cell's values scatter about the glass's.", "atoms_in_the_cell": {"B": 52, "C": 48}, "structure": {"method": "A learned potential's quench, last relaxed in r²SCAN+rVV10 by our DFT code.", "cubic_cell_side_angstrom": 8.592, "positions_angstrom": {"B": [[2.13, 0.73, 7.99], [5.57, 2.25, 7.25], [5.81, 2.03, 5.63], [1.55, 2.4, 3.97], [3.76, 6.39, 4.61], [0.71, 6.07, 2.24], [6.1, 2.38, 3.64], [1.97, 4.8, 6.17], [7.28, 1.1, 5.33], [7.39, 2.77, 1.77], [0.15, 4.01, 1.24], [6.77, 4.43, 4.06], [3.63, 4.74, 3.32], [6.99, 0.98, 1.25], [3.75, 3.32, 4.34], [8.47, 4.42, 6.29], [7.37, 5.33, 0.21], [6.81, 1.21, 8.1], [6.97, 0.0, 4.06], [6.47, 6.07, 4.0], [3.6, 2.3, 1.64], [1.6, 2.76, 7.95], [5.19, 3.95, 1.85], [1.73, 8.38, 0.82], [8.32, 6.98, 6.22], [6.96, 7.96, 5.68], [2.39, 2.81, 6.15], [0.87, 4.14, 3.86], [2.51, 3.51, 3.13], [2.71, 6.74, 1.23], [6.13, 0.71, 6.68], [4.47, 4.13, 7.05], [5.6, 5.21, 5.2], [8.32, 0.44, 0.17], [7.27, 5.23, 2.68], [2.91, 7.84, 8.39], [1.52, 7.67, 5.9], [3.72, 0.5, 7.46], [7.43, 3.65, 0.31], [1.0, 8.11, 4.31], [8.35, 1.44, 2.36], [0.58, 6.53, 7.84], [4.18, 6.27, 8.27], [8.43, 2.49, 4.59], [2.31, 4.88, 0.18], [6.56, 3.44, 6.29], [5.89, 7.02, 7.42], [8.39, 8.21, 2.88], [0.05, 2.29, 7.12], [7.77, 7.07, 4.41], [6.22, 2.36, 0.61], [3.15, 2.09, 7.57]], "C": [[4.38, 8.47, 0.14], [3.66, 0.8, 4.93], [0.64, 6.65, 4.95], [8.33, 7.1, 1.71], [0.34, 7.64, 0.44], [7.13, 6.27, 1.45], [4.73, 2.11, 4.44], [7.19, 2.79, 7.69], [8.06, 5.65, 7.12], [2.1, 6.69, 2.62], [5.53, 7.93, 6.25], [3.61, 0.89, 2.36], [4.98, 7.0, 3.66], [1.34, 1.75, 2.46], [0.07, 1.44, 5.82], [6.64, 5.68, 7.47], [4.26, 4.75, 4.8], [2.16, 2.85, 1.73], [3.12, 7.23, 5.9], [5.29, 7.32, 0.09], [5.05, 6.41, 2.41], [5.52, 8.41, 3.47], [5.78, 4.84, 6.66], [1.04, 3.47, 6.65], [4.34, 0.75, 3.68], [2.32, 1.49, 5.15], [6.36, 3.6, 2.74], [7.72, 3.82, 5.1], [1.43, 5.37, 4.73], [3.54, 5.5, 0.83], [1.94, 5.73, 7.51], [0.79, 1.29, 8.1], [3.09, 6.64, 7.28], [0.17, 4.73, 2.6], [7.36, 1.54, 3.77], [4.79, 2.87, 0.84], [4.06, 8.44, 6.03], [1.21, 0.58, 5.48], [5.88, 7.12, 1.42], [5.84, 8.57, 1.96], [4.37, 2.97, 8.02], [1.55, 3.65, 0.64], [4.38, 5.2, 2.03], [2.51, 5.81, 3.72], [2.12, 0.5, 2.21], [1.71, 8.03, 3.08], [4.53, 0.37, 1.42], [3.43, 4.08, 5.89]]}}, "density": {"method": "It's an input.", "g_per_cm3": 2.98}, "pressure": {"method": "The static pressure at that density, in r²SCAN+rVV10 by our DFT code.", "known_error": "It was within 1.5 GPa of VASP's in 19 films. It depends on the quench, and isn't a prediction of a deposited film's stress.", "caution": "Some of these results are doubtful; see the notes after them.", "gpa": 26.3, "notes_on_the_results": {"caution": ["At this density the quenched network is strongly compressed, so the values below aren't those of a film that is free of stress."]}}, "thermal_conductivity": {"method": "Calculated by the harmonic theory of Allen and Feldman, in r²SCAN+rVV10 without spin, by our plane-wave PAW DFT code. That relaxed the cell's atoms again at its volume, to 0.003 eV/Å, and found its force constants by perturbation theory, at 500 eV and the k-point (¼, ¼, ¼). They were interpolated to 4×4×4 wavevectors. The long-ranged forces of the Born charges are left out in this cell, and the levels there are smeared by 0.05 eV. A mode's diffusivity sums its couplings to the others by the heat flux, and we gave that sum's delta function a Gaussian's standard deviation of 2.6 meV, which is four spacings of the lower half of the modes. The modes have Bose–Einstein statistics, and the structure is frozen at every temperature. Anharmonicity, the long free paths of sound waves, any electrons' heat and a film's interfaces are left out.", "known_error": "It failed its check, and can read far too low. For 17 films of silicon nitride, silicon and carbon at room temperature, it gave a median 0.7 of the measured value, and 0.4 to 1.0 for eight in ten. It told them apart no better than one constant does. Hydrogenated silicon came out at a third of the measured value, and a bulk diamond-like carbon at under a tenth. Three carbon films read 0.8 to 1.5 at room temperature, and 0.4 to 0.9 at 100 K.", "cautions": ["Some of these results are doubtful; see the notes after them."], "at_300_k_w_per_m_k": 2.07, "along_x_y_and_z_at_300_k_w_per_m_k": [2.05, 2.08, 2.08], "by_temperature_w_per_m_k": {"100 K": 0.479, "150 K": 0.925, "200 K": 1.37, "250 K": 1.75, "300 K": 2.07, "400 K": 2.53, "500 K": 2.82, "600 K": 3.0}, "notes_on_the_results": {"cautions": ["In this cell, halving or doubling the Gaussian changes the value at 300 K by 12%.", "In this cell, halving or doubling the Gaussian changes the value at 100 K by 39%.", "Its response to a field was very uneven, or off by over 10% by the program's estimate, so it was run again without the field."]}}, "run_times": ["r²SCAN+rVV10 relaxation, perturbation theory with a field and Allen–Feldman sums in our DFT code (100 atoms): 333 s on 16 vCPUs (AMD EPYC).", "r²SCAN+rVV10 relaxation, perturbation theory and Allen–Feldman sums in our DFT code (100 atoms): 242 s on 16 vCPUs (AMD EPYC)."]}